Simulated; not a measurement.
{"material": "amorphous Sb₁₃In₆Se₈₁", "nominal_atomic_percent": {"In": 6.0, "Sb": 13.0, "Se": 81.0}, "how_its_cells_were_made": "A learned potential (a NEP) cooled 6 melts of about 100 atoms (starting temperature 1200 K) at 0.7 to 2.1 K/ps, under 0.3 GPa, and another, PET-MAD, annealed them. VASP, in r²SCAN+rVV10 without spin, then relaxed each glass's atoms and volume at 0 K. The melts were cooled under a load, which was chosen to bring six trial glasses near their measured densities. So fast a quench leaves more disorder than a real glass has, and the composition may really crystallise or unmix.", "cell": "Number 3 of 6. One cell's values scatter about the glass's.", "atoms_in_the_cell": {"In": 6, "Sb": 14, "Se": 83}, "structure": {"method": "A learned potential's quench, last relaxed in r²SCAN+rVV10 by our DFT code.", "cubic_cell_side_angstrom": 14.673, "positions_angstrom": {"In": [[9.97, 1.39, 3.7], [8.16, 0.36, 11.3], [0.2, 13.35, 7.55], [7.44, 12.96, 4.04], [3.53, 5.07, 11.31], [10.89, 12.62, 5.16]], "Sb": [[9.29, 11.43, 8.9], [12.67, 7.14, 12.75], [4.18, 11.34, 2.66], [4.61, 13.07, 13.41], [12.5, 2.75, 1.56], [5.73, 9.58, 13.43], [9.57, 3.56, 9.73], [12.33, 1.09, 8.73], [9.92, 5.33, 1.5], [0.87, 1.66, 13.9], [4.5, 1.33, 10.67], [13.76, 13.85, 11.76], [9.06, 9.34, 4.95], [1.02, 8.59, 11.11]], "Se": [[0.77, 8.52, 2.88], [5.86, 4.09, 10.48], [2.99, 6.34, 5.42], [6.2, 7.27, 5.15], [2.54, 2.64, 11.69], [14.56, 14.16, 0.75], [14.47, 5.23, 4.04], [5.97, 13.58, 8.86], [5.42, 7.94, 11.38], [5.65, 4.43, 8.13], [1.99, 10.91, 5.5], [12.68, 14.35, 6.55], [12.35, 2.38, 4.08], [11.81, 6.9, 7.09], [2.4, 13.14, 6.19], [1.65, 13.83, 13.4], [12.9, 5.01, 8.11], [6.92, 11.69, 7.79], [1.4, 4.7, 5.77], [13.27, 8.12, 10.36], [12.71, 13.46, 14.16], [9.59, 6.47, 7.61], [12.44, 13.28, 3.2], [5.33, 1.63, 4.22], [14.59, 8.44, 13.92], [1.78, 0.6, 4.16], [9.95, 2.65, 1.05], [8.01, 9.24, 9.34], [5.49, 11.44, 4.85], [3.15, 13.67, 11.26], [14.0, 11.09, 8.55], [6.27, 11.7, 11.8], [2.83, 3.93, 2.3], [6.06, 0.99, 12.74], [1.9, 5.2, 9.26], [9.8, 8.05, 1.44], [13.52, 1.71, 12.31], [14.53, 2.36, 8.15], [8.95, 14.37, 5.63], [10.2, 1.9, 11.63], [3.8, 0.12, 3.11], [8.16, 7.05, 13.4], [11.38, 10.27, 13.18], [1.07, 11.04, 10.15], [9.46, 5.15, 13.49], [6.29, 11.85, 1.09], [1.59, 7.4, 8.5], [3.93, 2.97, 7.44], [14.11, 10.45, 2.77], [9.6, 5.15, 4.2], [5.02, 1.1, 6.49], [4.51, 8.78, 2.08], [10.38, 2.36, 7.61], [11.25, 13.28, 10.98], [14.22, 5.02, 12.44], [13.45, 10.67, 14.18], [10.57, 14.07, 2.0], [0.94, 0.55, 9.24], [6.1, 6.14, 14.26], [4.04, 3.16, 0.4], [10.79, 10.43, 6.68], [4.1, 9.49, 10.09], [8.6, 12.46, 11.86], [14.35, 10.88, 5.15], [9.45, 7.42, 9.78], [5.11, 5.25, 4.86], [6.73, 5.14, 1.65], [12.51, 5.4, 1.4], [10.91, 8.08, 3.52], [14.12, 7.45, 4.57], [1.09, 5.14, 14.21], [2.87, 6.47, 13.37], [8.2, 3.3, 4.31], [3.76, 8.31, 8.14], [6.74, 14.07, 1.78], [11.96, 10.96, 10.94], [6.57, 8.15, 2.96], [9.3, 11.26, 3.25], [11.87, 4.87, 10.18], [6.22, 2.85, 1.19], [1.11, 2.39, 2.6], [3.39, 10.59, 13.47], [7.67, 0.54, 8.77]]}}, "density": {"method": "The volume that VASP's r²SCAN+rVV10 gave after the learned potential's quench.", "known_error": "It was about 4% under the measured density in 32 chalcogenide glasses and films.", "g_per_cm3": 4.7}, "thermal_conductivity": {"method": "Calculated by the harmonic theory of Allen and Feldman, in r²SCAN+rVV10 without spin, by our plane-wave PAW DFT code. That relaxed the cell's atoms again at its volume, to 0.003 eV/Å, and found its force constants by perturbation theory, at 300 eV and Γ. They were interpolated to 4×4×4 wavevectors, with the long-ranged forces of the Born charges. A mode's diffusivity sums its couplings to the others by the heat flux, and we gave that sum's delta function a Gaussian's standard deviation of 0.33 meV, which is four spacings of the lower half of the modes. The modes have Bose–Einstein statistics, and the structure is frozen at every temperature. Anharmonicity, the long free paths of sound waves, any electrons' heat and a film's interfaces are left out.", "known_error": "It usually reads low, and it failed its check on changes. For about 35 chalcogenide glasses and films at room temperature, it gave a median of about 0.75 of the measured value, and 0.6 to 1.15 for eight in ten. Most bulk selenides read about 0.7, as did Ge₂Sb₂Te₅, the best-measured film, while one laboratory's films and two Te-rich glasses mostly read high. It followed the changes among bulk Ge–Ga–Se glasses, but among like tellurides it did worse than assuming none. Other temperatures are unchecked, and many such glasses soften or crystallise below 600 K.", "at_300_k_w_per_m_k": 0.135, "along_x_y_and_z_at_300_k_w_per_m_k": [0.13, 0.159, 0.114], "by_temperature_w_per_m_k": {"100 K": 0.123, "150 K": 0.13, "200 K": 0.132, "250 K": 0.134, "300 K": 0.135, "400 K": 0.135, "500 K": 0.136, "600 K": 0.136}}, "notes_on_the_results": {"remarks": ["2 of the 6 melts showed Bragg peaks at first, and ended amorphous only when cooled again, faster."]}, "run_times": ["r²SCAN+rVV10 relaxation, perturbation theory with a field and Allen–Feldman sums in our DFT code (103 atoms): 3,021 s on 16 vCPUs (AMD EPYC)."]}